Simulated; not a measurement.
{"formula": "Ni5Cu2Sb", "space_group": "I4/mmm", "property": "relaxed structure and formation energy", "method": {"name": "r²SCAN", "program": "dft", "known_error": "On alloys and other crystals with few anions or none in our tests, it missed measured formation enthalpies by 0.05 eV per atom and volumes by 1.5% on average. Its competing phases and elements may have used any of our builds. Put on one zero, their energies agreed within 0.13 meV per atom in nine of ten, but about one magnetic run in fifty ended in another state."}, "notes": ["A learned potential took the relaxation's first steps, and DFT finished it. No distortion of lower symmetry was looked for, except any that an order of spins or orbitals brings, so the crystal may be unstable against one.", "The values with spin–orbit coupling rest on a further run, with no atom moved. All the others leave it out.", "The hull is built from a list of measured and predicted phases of these elements, in the same method. Most of those were relaxed by a learned potential and then loosely by DFT, which in a few left the potential's cell as it was.", "In our tests the cohesive energies of 22 transition metals missed by 0.4 eV per atom on average, and a compound carries its elements' errors in proportion.", "The states at the Fermi level are averaged over about 0.1 eV.", "A label such as Ni1 counts that element's sites, in the structure's order.", "The formation energy is relative to ferromagnetic fcc Ni, fcc Cu and rhombohedral Sb.", "Our list of phases has no other structure of this formula, so none was compared."], "values": {"formation_energy_eV_per_atom": -0.023, "energy_above_hull_meV_per_atom": 41, "cohesive_energy_eV_per_atom": 4.22, "band_gap_eV": 0.0, "states_at_fermi_level_per_eV_per_atom": 0.63, "unenhanced_sommerfeld_coefficient_mJ_per_K2_per_mol_of_atoms": 1.49, "density_g_per_cm3": 9.62, "volume_Å3_per_atom": 11.7, "magnetic_order": "none", "formation_energy_with_spin_orbit_eV_per_atom": -0.022, "band_gap_with_spin_orbit_eV": 0.0, "states_at_fermi_level_with_spin_orbit_per_eV_per_atom": 0.64, "dimensions_of_bonding": 3, "is_polar": false, "nearest_neighbours_Å": {"Ni–Cu": 2.45, "Ni–Ni": 2.57, "Ni–Sb": 2.57}, "neighbours": {"Ni1": "8 Ni at 2.57 Å and 4 Sb at 2.63 Å [cuboctahedron]", "Ni2": "4 Cu (2 at 2.45 and 2 at 2.48 Å), 6 Ni (2 at 2.57 and 4 at 2.63 Å) and 2 Sb at 2.57 Å [cuboctahedron]", "Cu": "8 Ni (4 at 2.45 and 4 at 2.48 Å) and 4 Cu at 2.63 Å [cuboctahedron]", "Sb": "12 Ni (8 at 2.57 and 4 at 2.63 Å) [cuboctahedron]"}, "shortest_distances_of_other_pairs_Å": {"Cu–Sb": 3.41, "Sb–Sb": 3.72}, "lowest_mixture_of_other_formulas": [{"formula": "Ni", "share_of_atoms": 0.5}, {"formula": "NiSb", "space_group": "P6_3/mmc", "share_of_atoms": 0.25, "formation_energy_eV_per_atom": -0.255, "structure_is_from": "the Materials Project"}, {"formula": "Cu", "share_of_atoms": 0.25}], "energy_above_that_mixture_meV_per_atom": 41}, "structure": {"cell": {"a": 3.718, "c": 13.535}, "sites": [["Ni", "2a", 0, 0, 0], ["Ni", "8g", 0, 0.5, 0.1307], ["Cu", "4e", 0, 0, 0.2484], ["Sb", "2b", 0, 0, 0.5]], "relaxed_in": "r²SCAN", "before_relaxation": {"source": "a calculated one from the Alexandria database", "space_group": "I4/mmm", "cell": {"a": 3.757, "c": 13.759}, "sites": [["Ni", "2a", 0, 0, 0], ["Ni", "8g", 0, 0.5, 0.1302], ["Cu", "4e", 0, 0, 0.2483], ["Sb", "2b", 0, 0, 0.5]]}}, "notes_on_the_results": {"notes": ["The relaxed crystal is itself among the listed phases, one from Alexandria.", "No lower state came from starting with parallel or opposed spins."]}, "run_times": {"relaxation_and_ground_state": ["The learned potential PET-OMat, first guess at the structure, which DFT may not use (8 atoms): 11 s on 4 vCPUs (AMD EPYC).", "r²SCAN single point, 9 runs: from 7 s (8 atoms, 400 k-points, light settings) to 25 s (16 atoms, 196 k-points, spin-polarised, light settings) on 4 vCPUs (AMD EPYC), summing to 2.0 min.", "r²SCAN single point, 2 runs (16 atoms, spin-polarised, light settings): 16 s (200 k-points) and 16 s (288 k-points) on 16 vCPUs (AMD EPYC).", "r²SCAN relaxation (8 atoms, 400 k-points, 7 steps): 16 s on 4 vCPUs (AMD EPYC).", "r²SCAN single point with band energies (8 atoms, 512 k-points, bands at 223 k-points): 22 s on 4 vCPUs (AMD EPYC).", "r²SCAN single point with density of states (8 atoms, 243 k-points, 1,944-point k-mesh for the density of states): 15 s on 4 vCPUs (AMD EPYC).", "r²SCAN+SOC single point with density of states (8 atoms, 243 k-points, 1,944-point k-mesh for the density of states): 21 s on 16 vCPUs (AMD EPYC).", "Together these used 26 vCPU-minutes."]}}